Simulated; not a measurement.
{"series": "added X (11.8 per nm², or 3/4 for each (1×1) cell of the unreconstructed face), on Ir(111), with a quarter layer of O in fcc hollows (2×2)", "what_changes": "the halogen X", "about": "These values are gathered from the members' own records, and the series may have further members that aren't given here. A pair of members is compared in the methods that have both. The methods disagree on it if two put it in opposite orders, each by more than any stated margin, and it's otherwise too close to tell if one is within that margin. Signs are counted likewise. A percentage is null where the mean size is within the margin. Agreement between methods doesn't show that they're right.", "quantities": [{"quantity": "the mean energy of 1/2 X₂(g) → X(surface), in eV", "methods_and_checks": ["r²SCAN+rVV10, on the lowest structures that a search on learned potentials and DFT's relaxations found. A mean or a change counts from the starting surface. RPBE and rev-vdW-DF2 are single points on the r²SCAN+rVV10 structures and lattice, and of those only rev-vdW-DF2 has dispersion. The cell keeps the untreated lattice, so a modified layer can be strained. Energies have no zero-point, thermal or spin–orbit terms, and none is a barrier. Against measurements, r²SCAN+rVV10 overbound atoms on metals by a mean 12% of their bonds (28% for halogens), where RPBE erred by 5%, and its shifts of levels were off by 38%. Both missed our marks."], "members": [{"member": "F", "note": "Back bonds broken in the cell: 15. Added atoms that lie beneath a neighbour: 0. The starting surface's adsorbed O counts among its own atoms, so an O's hop to another site also breaks back bonds. Atoms other than H, N, O, S and halogens that lie over 1.2 Å from the starting places that they best match: 1 Ir (up to 2.4 Å; 1 lifted by over 1.5 Å, and at most 2.4). New bonds among the surface's own atoms: 6 Ir–O. Its own record lists a doubt.", "r²SCAN+rVV10": -2.31, "RPBE": -1.82, "rev-vdW-DF2": -2.13}, {"member": "Cl", "note": "Back bonds broken in the cell: 25. Added atoms that lie beneath a neighbour: 2. The starting surface's adsorbed O counts among its own atoms, so an O's hop to another site also breaks back bonds. Atoms other than H, N, O, S and halogens that lie over 1.2 Å from the starting places that they best match: 2 Ir (up to 4.8 Å; 2 lifted by over 1.5 Å, and at most 3.2). New bonds among the surface's own atoms: 5 Ir–O. Its own record lists a doubt.", "r²SCAN+rVV10": -1.14, "RPBE": -0.51, "rev-vdW-DF2": -0.98}], "agreement": {"margin": 0.03, "all methods": {"on_each_member's_sign": {"agree": 2, "disagree": 0}, "on_each_pair's_order": {"agree": 1, "disagree": 0}}, "RPBE against r²SCAN+rVV10": {"on_each_member's_sign": {"agree": 2, "disagree": 0}, "on_each_pair's_order": {"agree": 1, "disagree": 0}, "mean_difference": 0.56, "mean_absolute_difference_as_percent_of_the_mean_size": 32.5, "mean_absolute_difference_in_changes_between_members_as_percent_of_their_mean_size": 12.0}, "rev-vdW-DF2 against r²SCAN+rVV10": {"on_each_member's_sign": {"agree": 2, "disagree": 0}, "on_each_pair's_order": {"agree": 1, "disagree": 0}, "mean_difference": 0.17, "mean_absolute_difference_as_percent_of_the_mean_size": 9.9, "mean_absolute_difference_in_changes_between_members_as_percent_of_their_mean_size": 1.7}}}, {"quantity": "the change of the work function, in eV", "methods_and_checks": ["r²SCAN+rVV10, on the lowest structures that a search on learned potentials and DFT's relaxations found. A mean or a change counts from the starting surface. RPBE and rev-vdW-DF2 are single points on the r²SCAN+rVV10 structures and lattice, and of those only rev-vdW-DF2 has dispersion. The cell keeps the untreated lattice, so a modified layer can be strained. Energies have no zero-point, thermal or spin–orbit terms, and none is a barrier. Against measurements, r²SCAN+rVV10 overbound atoms on metals by a mean 12% of their bonds (28% for halogens), where RPBE erred by 5%, and its shifts of levels were off by 38%. Both missed our marks. A rebuilt layer's shift of levels depends on the structure that its search ended in, which all the methods share. In 76 such layers a second search moved it by a mean 22% (0.24 eV) in r²SCAN+rVV10, and by up to 2 eV, with a change of sign. It moved 78 plain overlayers' shifts by a mean 4%, and seven of those by 0.05 to 0.5 eV."], "members": [{"member": "F", "note": "Its own record lists a doubt.", "r²SCAN+rVV10": 2.87, "RPBE": 2.71, "rev-vdW-DF2": 2.65}, {"member": "Cl", "note": "Its own record lists a doubt.", "r²SCAN+rVV10": 1.24, "RPBE": 1.2, "rev-vdW-DF2": 1.02}], "agreement": {"margin": 0.03, "all methods": {"on_each_member's_sign": {"agree": 2, "disagree": 0}, "on_each_pair's_order": {"agree": 1, "disagree": 0}}, "RPBE against r²SCAN+rVV10": {"on_each_member's_sign": {"agree": 2, "disagree": 0}, "on_each_pair's_order": {"agree": 1, "disagree": 0}, "mean_difference": -0.1, "mean_absolute_difference_as_percent_of_the_mean_size": 4.9, "mean_absolute_difference_in_changes_between_members_as_percent_of_their_mean_size": 7.4}, "rev-vdW-DF2 against r²SCAN+rVV10": {"on_each_member's_sign": {"agree": 2, "disagree": 0}, "on_each_pair's_order": {"agree": 1, "disagree": 0}, "mean_difference": -0.22, "mean_absolute_difference_as_percent_of_the_mean_size": 10.7, "mean_absolute_difference_in_changes_between_members_as_percent_of_their_mean_size": 0.0}}}, {"quantity": "the energy to take off IrX₃(g), in eV", "methods_and_checks": ["r²SCAN+rVV10. Each value is one local removal from the lowest structure that a search found, with ligands from within 5 Å. What stays behind was only relaxed, so a value is an upper bound, and can jump by several eV between members with the atom that was within reach and how well its hole heals. All the methods share those structures, so their agreement doesn't make such a jump a trend in etching. None has been checked against a measurement. RPBE and rev-vdW-DF2 are single points on the r²SCAN+rVV10 structures and lattice, and of those only rev-vdW-DF2 has dispersion. The cell keeps the untreated lattice, so a modified layer can be strained. Energies have no zero-point, thermal or spin–orbit terms, and none is a barrier."], "members": [{"member": "F", "note": "Bonds cut: 3 Ir–O. It had 3 of its 3 ligands already. Its own record lists a doubt.", "r²SCAN+rVV10": 3.85, "RPBE": 2.27, "rev-vdW-DF2": 3.71}, {"member": "Cl", "note": "Bonds cut: 1 Ir–O and 3 Ir–Cl. It had 3 of its 3 ligands already. Its own record lists a doubt.", "r²SCAN+rVV10": 3.97, "RPBE": 1.72, "rev-vdW-DF2": 3.73}], "agreement": {"margin": 0.03, "all methods": {"on_each_member's_sign": {"agree": 2, "disagree": 0}, "on_each_pair's_order": {"agree": 0, "disagree": 1}}, "RPBE against r²SCAN+rVV10": {"on_each_member's_sign": {"agree": 2, "disagree": 0}, "on_each_pair's_order": {"agree": 0, "disagree": 1}, "mean_difference": -1.92, "mean_absolute_difference_as_percent_of_the_mean_size": 49.0, "mean_absolute_difference_in_changes_between_members_as_percent_of_their_mean_size": 558.3}, "rev-vdW-DF2 against r²SCAN+rVV10": {"on_each_member's_sign": {"agree": 2, "disagree": 0}, "on_each_pair's_order": {"agree": 0, "disagree": 0, "too_close_to_tell": 1}, "mean_difference": -0.19, "mean_absolute_difference_as_percent_of_the_mean_size": 4.9, "mean_absolute_difference_in_changes_between_members_as_percent_of_their_mean_size": 83.3}}}]}